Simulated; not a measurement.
{"formula": "NaAl(SO4)2", "space_group": "C2/m", "property": "refractive index and optical absorption", "method": {"name": "r²SCAN by independent particles, moved to HSE06's gap, without excitons, local fields, phonons or spin–orbit coupling", "program": "dft", "known_error": "In our tests on 54 crystals with direct gaps over 1.2 eV, it missed the refractive index measured below the gap by 3% on average, while Abbe numbers were about a quarter too high, and absorption near the edge was often only half the measured."}, "notes": ["The onsets share the error of HSE06's gap. In our tests on 19 crystals other than halides to which it gave over 6 eV, HSE06 missed the measured gap, mostly an edge of absorption, by 0.65 eV on average, and was usually too narrow.", "The remaining notes are on the crystal's structure and ground state.", "The gap in r²SCAN is typically 20 to 30% too narrow, by our tests."], "caution": "The crystal's structure or ground state is in some doubt; see the notes after the results.", "structure": {"cell": {"a": 7.862, "b": 5.042, "c": 7.038, "beta": 92.43}, "sites": [["Na", "2a", 0, 0, 0], ["Al", "2c", 0, 0, 0.5], ["S", "4i", 0.3611, 0, 0.716], ["O", "4i", 0.2308, 0, 0.559], ["O", "4i", 0.2936, 0, 0.9027], ["O", "8j", 0.0295, 0.2605, 0.3074]], "relaxed_in": "r²SCAN", "starting_structure": "a calculated one from the Materials Project"}, "values": {"refractive_index_at_long_wavelengths": 1.57, "electronic_permittivity": 2.47, "refractive_index_at_589_nm": 1.58, "refractive_index_at_589_nm_by_polarisation": {"nearly perpendicular to the bc plane": 1.57, "along b": 1.58, "at 5° from c": 1.6}, "birefringence_at_long_wavelengths": 0.022, "birefringence_at_589_nm": 0.023, "abbe_number": 91, "onset_of_direct_absorption_at_1_per_μm_eV": 9.2, "onset_above_band_gap_eV": 1.4, "onset_of_direct_absorption_at_10_per_μm_eV": 9.78, "direct_absorption_at_589_nm_per_μm": 0, "efficiency_of_an_ideal_solar_cell_0.5_μm_thick_by_direct_absorption_percent": 0.0}, "ground_state": {"method": "r²SCAN", "program": "dft", "energy_above_hull_meV_per_atom": 0, "magnetic_order": "none"}, "notes_on_the_results": {"notes": ["Every transition is moved up by 1.22 eV, which makes the least direct gap 8.05 eV, as in HSE06. The band gap in HSE06 is 7.80 eV, and without phonons nothing is absorbed between the two.", "The transition across r²SCAN's least direct gap, at Γ, is forbidden or nearly so: its Kane energy 2|p|²/m is under 0.01 eV. The first transition at that point whose mean Kane energy is 1 eV or more lies 1.78 eV higher.", "Direct absorption that is under 1 per μm, but can still matter in a thick piece, begins at the least direct gap of 8.05 eV.", "Some polarisation reaches 1 per μm at 9.03 eV, and at 9.38 eV all of them do, a spread of 0.35 eV.", "Up to 15 eV, the mean ε₂, smoothed, has peaks of 4.1 at 11.9 eV and 2.8 at 13.5 eV.", "The remaining notes are on the crystal's structure and ground state.", "Learned potentials relaxed some other structures of this formula and put them higher, and DFT didn't calculate them, so one may still be lower."]}, "run_times": {"this_property": ["HSE06 single point with band energies (12 atoms, 48 k-points, bands at 2 k-points): 9 s on 16 vCPUs (AMD EPYC).", "r²SCAN single point with independent-particle optics, 2 runs (12 atoms, 128 k-points): 8 s (1 k-point for the optics, 25 empty bands) and 3.7 min (37 empty bands) on 4 vCPUs.", "Together these used 18 vCPU-minutes."]}}